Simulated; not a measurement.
{"formula": "NaInZrBr6", "space_group": "P-31c", "property": "band gap", "method": {"name": "HSE06, without phonons or spin–orbit coupling, but for the values that name the coupling", "program": "dft", "known_error": "In our tests on 31 oxides and halides of Zn, Cd, Ga, In, Ge, Sn or Sb, HSE06's gap was nearly always narrower than the measured one, by 0.55 eV on average."}, "structure": {"cell": {"a": 7.265, "c": 13.112}, "sites": [["Na", "2c", "1/3", "2/3", 0.25], ["In", "2b", 0, 0, 0], ["Zr", "2d", "2/3", "1/3", 0.25], ["Br", "12i", 0.0283, 0.3839, 0.6322]], "relaxed_in": "r²SCAN+rVV10", "starting_structure": "a calculated one from the Alexandria database"}, "values": {"band_gap_eV": 2.16, "gap_type": "indirect", "valence_top_at": "Γ", "conduction_bottom_at": "M", "least_direct_gap_eV": 2.38, "least_direct_gap_at": "Γ", "band_gap_with_spin_orbit_eV": 2.15}, "ground_state": {"method": "r²SCAN+rVV10", "program": "dft", "energy_above_hull_meV_per_atom": 33, "band_gap_eV": 1.61, "magnetic_order": "none"}, "notes_on_the_results": {"notes": ["The gap with spin–orbit coupling is HSE06's, less the 0.01 eV that the coupling takes from the gap in r²SCAN on this structure."]}, "run_times": {"this_property": ["HSE06 single point with band energies (18 atoms, 32 k-points, bands at 1 k-point): 45 s on 32 vCPUs (Intel Xeon).", "r²SCAN single point, 2 runs (18 atoms): 15 s (32 k-points) and 21 s (75 k-points) on 4 vCPUs (Intel Xeon).", "r²SCAN single point with band energies (18 atoms, 32 k-points, bands at 25 k-points): 11 s on 16 vCPUs (Intel Xeon).", "r²SCAN single point with band energies (18 atoms, 32 k-points, bands at 9 k-points): 21 s on 4 vCPUs (Intel Xeon).", "r²SCAN+SOC single point with band energies (18 atoms, 32 k-points, with a search for the band edges over many further k-points): 21 s on 16 vCPUs (Intel Xeon).", "Together these used 36 vCPU-minutes.", "Of these, the runs added for a study of the band edges with spin–orbit coupling (methods run: r²SCAN, r²SCAN+SOC) used 12 vCPU-minutes.", "A calculation may also rest on runs that weren't added for it."]}}